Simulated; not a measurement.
{"formula": "SrHfAs2", "space_group": "R3m", "property": "optical response and colour of a metal", "method": {"name": "r²SCAN+rVV10", "program": "dft", "known_error": "In our tests on 21 metals, its reflectance near 633 nm missed the measured one by 4 percentage points in the median, but by 19 to 28 in copper, TiN and AuAl₂, and in an earlier test by 38 in VN."}, "notes": ["The spectrum is that of independent particles, without local fields or spin–orbit coupling. The free electrons' damping isn't calculated, but taken as 0.1 eV. The transitions between bands are smeared by 0.1 eV, and their lifetimes, which would smooth peaks and dips, are left out.", "A reflectance is a flat surface's at normal incidence, and the colour is that of its mirror reflection in daylight. They and ε are means over polarisations. The film is free-standing and has that mean ε, and the sunlight is AM1.5G. The sphere is far smaller than the wavelength, and a value for a range is a mean over photon energy. The dip is the lowest clear local minimum from 390 to 750 nm, and its place is only rough.", "The lowest plasmon is taken as the first energy at which ε₁ rises through zero with an ε₂ under 2, or under 5 if that zero is sharp. The strongest peak of energy loss can lie far higher."], "structure": {"cell": {"a": 3.972, "c": 21.625}, "sites": [["Sr", "3a", 0, 0, 0], ["Hf", "3a", 0, 0, 0.1707], ["As", "3a", 0, 0, 0.5723], ["As", "3a", 0, 0, 0.7665]], "relaxed_in": "r²SCAN+rVV10", "starting_structure": "a calculated one from the Alexandria database"}, "values": {"unscreened_plasma_energy_of_free_electrons_eV": 1.72, "least_unscreened_plasma_energy_over_polarisations_eV": 1.16, "polarisation_of_plasmon_and_onset": "across c", "lowest_plasmon_eV": 0.47, "interband_onset_eV": null, "width_of_clear_window_above_plasmon_eV": 0.32, "reflectance_percent": {"450 nm": 29, "550 nm": 34, "633 nm": 45, "650 nm": 46}, "permittivity_at_633_nm": {"ε1": 1.4, "ε2": 13}, "dip_in_reflectance": {"wavelength_nm": 450, "reflectance_percent": 29}, "interband_ε2": {"0.5 eV": 1.6, "0.75 eV": 5.1, "1 eV": 7.0, "1.25 eV": 17, "1.5 eV": 20, "2 eV": 12, "3 eV": 7.5, "5 eV": 8.9}, "colour_CIELAB": {"L*": 66, "a*": 8, "b*": 9, "C*": 12}, "sunlight_absorbed_by_an_opaque_piece_percent": 59, "daylight_through_a_10_nm_film_percent": 46, "width_of_hyperbolic_range_eV": 0.12, "absorption_of_a_small_sphere_in_water_um2_per_um3": {"400 to 700 nm": 15, "700 to 1350 nm": 4.1}, "mean_interband_ε2_from_800_to_2500_nm": 11}, "ground_state": {"method": "r²SCAN+rVV10", "program": "dft", "energy_above_hull_meV_per_atom": 75, "magnetic_order": "none"}, "notes_on_the_results": {"notes": ["The free electrons' plasma energy is 1.72 eV (1.9 across c and 1.2 along c). The plasmon is given for light polarised across c, where the crystal conducts best. With the transitions between bands, the lowest plasmon lies at 0.47 eV, where that polarisation's ε₁ rises through zero and ε₂, with the free electrons' part, is 3.8. With such a loss a zero counts only if its width is under a fifth of its energy, and this one's width is 0.08 eV, which depends on the assumed damping. By axis, the lowest plasmons are: 0.47 eV across c and none under 8 eV (a zero at 0.25 eV is too damped) along c.", "Up to 8 eV, the mean ε₂ of the transitions between bands has local peaks of 21 at 1.5 eV and 11 at 4.0 eV. For light polarised across c, the ε₂ of the transitions between bands is already over 1 at 0.3 eV, the lowest energy that is looked at, so no onset is given. But it falls under 1 higher up. Counting only energies below 5 eV, it stays there longest from 0.41 eV, and that stretch ends at 0.79 eV. It stays under 1 from the plasmon up to 0.79 eV, which is a clear window of 0.32 eV.", "At 633 nm, by axis, ε is −1.7 + 15i across c and 7.6 + 7.9i along c. Depending on the polarisation, it reflects 51% across c and 32% along c, a contrast of 19 points.", "Between 0.5 and 5 eV, a small sphere of it in water absorbs with its most prominent peak at 2.24 eV, where its cross-section for each volume is 19 μm² per μm³ and ε is 0.77 + 8.1i for the polarisation that absorbs most. By 5 eV that cross-section has risen further, to 42. The sphere's plasmon needs ε₁ near −3.5 and a small ε₂.", "From 0.3 eV, the lowest energy that is looked at, to 0.42 eV the crystal is hyperbolic: ε₁ is negative for one polarisation and positive for another, and in both larger in size than ε₂. The loss matters least at 0.32 eV, where ε is −23 + 15i across c and 8.4 + 3.8i along c. Its upper end is set by the negative ε₁, and just beyond it ε is −4.5 + 5.1i across c.", "The remaining notes are on the crystal's structure and ground state.", "The crystal lies 75 meV per atom above another structure of this formula, one from Alexandria in space group R-3m."]}, "run_times": {"this_property": ["r²SCAN+rVV10 single point with independent-particle optics (4 atoms, 722 k-points, 361-point k-mesh for the optics, 72 bands, k·p interpolation between the k-points): 37 s on 4 vCPUs (Intel Xeon)."]}}